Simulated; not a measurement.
{"formula": "Zn2FeAl3O8", "space_group": "R-3m", "property": "lattice thermal conductivity", "of": {"temperature_K": 300}, "method": {"name": "the phonons' Boltzmann equation with three-phonon, four-phonon and isotope scattering but none by spins, and wave-like tunnelling between branches, on forces from r²SCAN+U", "program": "The DFT code, phono3py 4.13 and FourPhonon 1.3, with our own scripts for the force constants", "known_error": "In our test of r²SCAN near 300 K on 44 crystals that are bonded in three dimensions, it lay typically 13% above single crystals' measured values and 50% above polycrystals', and one in ten was off by a factor of 2. None of those was a metal or a magnet, or held hydrogen."}, "notes": ["The conductivity is a mean over directions, for the perfect lattice as it is at 0 K, whether or not that survives to this temperature.", "The force constants were fitted to the forces in 46 randomly displaced supercells, with Born charges found by perturbation theory with PBEsol+U, on the crystal as relaxed in that, with a U of 3.5 eV on Fe.", "The forces are those of the antiferromagnetic state that was calculated, at 0 K. Heat that the spins carry is left out, and so is their scattering of phonons. That scattering would lower the lattice's part, above all where the spins are disordered. In our test at 300 K, MnF₂, MnO and MnTe, and NiO and Fe₂O₃ with a U, came out at 0.7 to 1.4 times their measured conductivities, but Cr₂O₃ at 3.4 times.", "The strongest bonds set the cubic forces' share, which says little of a loosely held atom.", "The carriers' medians are weighted by the heat that each mode carries, and that of the free path needn't be the product of the other two. These medians follow whichever modes still carry the heat, so more scattering can raise them.", "Branches are counted from the lowest at each wavevector.", "The phonons' mesh has 729 wavevectors, and a listed mode's share of the heat is that of all its equivalent wavevectors together. The modes nearest Γ also stand for the longer waves that the mesh misses, so their shares, and those of the lowest frequencies, depend on the mesh.", "Tunnelling between branches is in the conductivity, and is left out of the shares of the heat and of the medians.", "The crystal is taken as perfectly ordered, and any mixing of its elements on one kind of site, as in a solid solution, would usually lower the conductivity, and greatly if their masses differ widely.", "An element's sites are numbered in the order in which the structure lists them.", "The heat capacity and the diffusivity too are the vibrations' alone.", "Wavevectors q are in the reciprocal axes of the conventional cell.", "The remaining notes are on the crystal's structure and ground state.", "In our tests on oxides, the gap in r²SCAN with a U missed measured ones by 0.5 eV on average, and was about as often too wide as too narrow.", "r²SCAN+U can choose the wrong magnetic order, or give one to a crystal that really has none."], "structure": {"cell": {"a": 5.745, "c": 14.334}, "sites": [["Zn", "6c", 0, 0, 0.3743], ["Fe", "3a", 0, 0, 0], ["Al", "9d", 0.5, 0, 0.5], ["O", "6c", 0, 0, 0.2364], ["O", "18h", 0.1516, 0.8484, 0.0927]], "relaxed_in": "r²SCAN+U (U = 2.5 eV on Fe)", "starting_structure": "a calculated one, made by putting other elements into a structure from the Materials Project or the Crystallography Open Database and relaxing it with the learned potential PET-OMat"}, "values": {"conductivity_W_per_m_K": 25, "conductivity_by_axis_W_per_m_K": {"a": 24, "b": 24, "c": 27}, "isotopically_pure_conductivity_W_per_m_K": 25, "conductivity_in_100_nm_grains_W_per_m_K": 12, "conductivity_by_axis_within_one_100_nm_grain_W_per_m_K": {"a": 12, "b": 12, "c": 12}, "frequency_below_which_heat_is_carried_in_100_nm_grains_cm-1": {"50%": 121, "90%": 319}, "percent_of_heat_by_the_lowest_three_branches_in_100_nm_grains": 65, "lattice_thermal_diffusivity_mm2_per_s": 8.3, "isochoric_heat_capacity_MJ_per_m3_K": 2.99, "heat_carriers": {"median_free_path_nm": 120, "median_speed_km_per_s": 4.3, "median_lifetime_ps": 26, "percent_of_heat_capacity_that_carries_half_the_heat": 0.68}, "frequency_below_which_heat_is_carried_cm-1": {"50%": 90, "90%": 256}, "percent_of_heat_by_frequency_cm-1": {"0 to 50": 12, "50 to 100": 48, "100 to 150": 23, "150 to 200": 3, "200 to 250": 4, "250 to 300": 5, "300 to 350": 2, "over 350": 4}, "percent_of_heat_by_branch": {"1": 26, "2": 32, "3": 25, "4": 1, "5": 0, "6": 0, "7 to 42": 16}, "modes_that_carry_the_most_heat": [{"branch": 3, "at": "q = (1/9, 0, 0)", "equivalent_wavevectors": 6, "frequency_cm-1": 63, "speed_km_per_s": 8.3, "lifetime_ps": 55, "percent_of_heat": 6.6}, {"branch": 2, "at": "q = (1/9, 0, 0)", "equivalent_wavevectors": 6, "frequency_cm-1": 36, "speed_km_per_s": 4.8, "lifetime_ps": 97, "percent_of_heat": 3.9}, {"branch": 3, "at": "q = (0, 0, 1/3)", "equivalent_wavevectors": 2, "frequency_cm-1": 70, "speed_km_per_s": 8.8, "lifetime_ps": 66, "percent_of_heat": 3.6}, {"branch": 3, "at": "q = (1/9, 0, 1/3)", "equivalent_wavevectors": 6, "frequency_cm-1": 91, "speed_km_per_s": 8.0, "lifetime_ps": 33, "percent_of_heat": 3.4}, {"branch": 1, "at": "q = (1/9, 0, 0)", "equivalent_wavevectors": 6, "frequency_cm-1": 31, "speed_km_per_s": 4.3, "lifetime_ps": 100, "percent_of_heat": 3.4}, {"branch": 3, "at": "q = (0, 1/9, 1/3)", "equivalent_wavevectors": 6, "frequency_cm-1": 85, "speed_km_per_s": 7.8, "lifetime_ps": 32, "percent_of_heat": 3.2}, {"branch": 2, "at": "q = (0, 1/9, 1/3)", "equivalent_wavevectors": 6, "frequency_cm-1": 55, "speed_km_per_s": 4.9, "lifetime_ps": 83, "percent_of_heat": 3.1}, {"branch": 2, "at": "q = (1/9, 0, 1/3)", "equivalent_wavevectors": 6, "frequency_cm-1": 55, "speed_km_per_s": 5.1, "lifetime_ps": 74, "percent_of_heat": 3.1}], "heat_capacity_weighted_anharmonic_linewidth_percent_of_frequency": 1.0, "cubic_forces_at_classical_thermal_displacements_percent_of_harmonic": 13, "four_phonon_percent_of_heat_carrying_phonons_scattering": 3, "tunnelling_percent_of_conductivity": 2}, "ground_state": {"method": "r²SCAN+U", "program": "dft", "energy_above_hull_meV_per_atom": 10, "magnetic_order": "antiferromagnetic"}, "notes_on_the_results": {"notes": ["The conductivity would be 3% higher without four-phonon scattering, and unchanged in the relaxation-time approximation.", "Our own correction for the longest sound waves, which phono3py's mesh samples poorly, gives 15% of the conductivity.", "The grains' walls are taken to scatter every phonon. The conductivity in grains includes 0.48 W/(m K) of tunnelling, which was calculated again with the walls' scattering added to the modes' widths. The values by axis within one grain include tunnelling.", "By the fitted force constants, the lowest optical mode at Γ is 183 cm⁻¹, with 60% of its kinetic energy on Fe, 26% on Al and 11% on O; and the lowest mode of the waves that double the cell, at q = (1/2, 0, 1/2), is 109 cm⁻¹, moving the atoms mostly perpendicular to c, with 36% of its kinetic energy on Fe, 33% on Zn and 21% on O (18% on O2). A mode can be low because its atoms are heavy, so these shares needn't show which atom is held most loosely.", "A separate calculation of its harmonic spectrum, by frozen waves, found no imaginary mode at its own wavevectors."]}, "run_times": {"this_property": ["Drawing of randomly displaced supercells: 3 s on 4 vCPUs (AMD EPYC).", "r²SCAN+U single point, 50 runs (spin-polarised): from 18 s (84 atoms, 6 k-points) to 55 s (140 atoms, 6 k-points) on 16 vCPUs (AMD EPYC), summing to 29 min.", "PBEsol+U single point (28 atoms, 32 k-points, spin-polarised): 12 s on 4 vCPUs (AMD EPYC).", "PBEsol+U single point (28 atoms, 196 k-points, spin-polarised): 8 s on 16 vCPUs (AMD EPYC).", "PBEsol+U relaxation (28 atoms, 32 k-points, spin-polarised, 5 steps): 8 s on 16 vCPUs (AMD EPYC).", "PBEsol+U single point with band energies, 2 runs (28 atoms, 196 k-points, spin-polarised): 12 s (bands at 22 k-points) and 17 s (bands at 40 k-points) on 16 vCPUs (AMD EPYC).", "PBEsol+U DFPT permittivity and Born charges with their ground state (28 atoms, 64 k-points, further k-points of its own for the field's response, spin-polarised): 36 s on 16 vCPUs (AMD EPYC).", "phono3py and FourPhonon, phonon Boltzmann transport with three-phonon scattering and randomly sampled four-phonon processes, after a fit of force constants to given forces (14 atoms, 729 three-phonon q-points): 5.9 min on 16 vCPUs (AMD EPYC).", "Together these used 9.7 vCPU-hours."]}}